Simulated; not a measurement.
{"material": "Pm-3m BaNbO₃(100) on Pm-3m CuAu₃(100)", "family": "joints between two conductors", "design": {"substrate": "CuAu3", "film": "BaNbO3", "fit": 1}, "method": "One abrupt interface between two stoichiometric slabs in vacuum, at 0 K, with the film strained to the substrate. Indices are on the axes of each space group's standard setting. Each crystal was relaxed beforehand in r²SCAN+rVV10 in VASP. The learned potential PET-MAD ranked its faces and endings, and with D3 chose the arrangement, and but for magnetic metals and some other magnets set the film's thinning and inner displacements and each slab's far face, which DFT holds as they are. r²SCAN+rVV10 in our DFT code (PAW, 480 eV, dipole correction) relaxed up to 6 Å on each side of the interface, and the same atoms of each slab alone, for up to three pairs of endings. The values are those of the pair with the highest work of separation less the cost of its two cuts, which is the potential's less what the bare slabs gain in DFT.", "check_against_measurements": {"summary": "The works were compared with published values for 30 pairs. The 6 pairs of solid elements, whose values rest on estimated surface energies, were 0.27 J/m² off (root mean square), but the 24 of a metal on a carbide, nitride or boride, mostly measured as liquid drops and then raised by 28% (the median by which the solid metals' calculated surface energies exceed their liquids' measured surface tensions), were 1.3 J/m² too high on average, and their differences hardly beat predicting none (1.15 against 1.26 J/m²). The work functions of 41 faces, nearly all of elements, were 0.31 eV off, and 0.11 eV too low on average. Works between other compounds, and the distance, are unchecked. About a fifth of the library was added after this comparison: most of its magnets, ordered alloys and semimetals, every crystal of over 24 atoms, and those with Pr, Nd or a noble gas.", "properties": {"work of separation": {"bar": "missed, with an error in a change of 1.18 J/m², against a bar of 0.45 and 1.44 for predicting no change", "least_change_taken_as_resolved": "1.45 J/m²"}, "contact potential": {"bar": "missed, with an error in a change of 0.41 eV, against a bar of 0.30 and 0.82 for predicting no change", "least_change_taken_as_resolved": "0.45 eV"}}}, "warnings": ["BaNbO₃ is taken to have no magnetic order, and so has no spin here, whether or not r²SCAN would give it a moment.", "Nothing tests how far the two crystals would react in time, or whether this interface could be grown. Other faces, endings or oxygen contents can give very different values."], "substrate": {"formula": "CuAu3", "space_group": "Pm-3m", "lattice_lengths_A": [3.999, 3.999, 3.999], "face": "(100)", "cells_in_the_ending": 1, "outer_planes_before_relaxing": "Au₂, CuAu at 2.0 Å", "on_the_relaxed_bare_face": "each element's outermost atom lies at a depth of 0.0 Å for Au and 1.9 Å for Cu", "bare_work_function_eV": 5.07}, "film": {"formula": "BaNbO3", "space_group": "Pm-3m", "lattice_lengths_A": [4.087, 4.087, 4.087], "face": "(100)", "cells_in_the_ending": 1, "outer_planes_before_relaxing": "BaO, NbO₂ at 2.0 Å", "on_the_relaxed_bare_face": "each element's outermost atom lies at a depth of 0.0 Å for Ba, 0.0 Å for O and 2.0 Å for Nb", "note": "The lattice lengths are the unstrained crystal's, and the bare levels the strained film's.", "bare_work_function_eV": 2.25}, "fit": "1 cell of BaNbO₃(100) on 1 of CuAu₃(100), with [001] along [010], in 16.0 Å² and 27 atoms; the film is strained by −2.2% and −2.2% in the plane and +1.5% along its normal", "values": {"work_of_separation_J_per_m2": 1.9, "shortest_distance_across_A": 3.5, "contact_potential_eV": -2.82}, "standard_errors": {"work_of_separation_J_per_m2": 0.07, "contact_potential_eV": 0.13, "shortest_distance_across_A": 0.64}, "definitions": {"work_of_separation_J_per_m2": "The energy to part the interface into two relaxed slabs, with the film still strained.", "shortest_distance_across_A": "The shortest distance between an atom of the substrate and one of the film.", "contact_potential_eV": "The film's work function less the substrate's, on the bare faces that join.", "standard_errors": "Rough allowances for tied endings, a field in a slab, charge in r²SCAN's bands or a semimetal's gap on the k-mesh. They aren't statistical, and leave out the method's own error."}, "search": ["the learned potential PET-MAD, with D3's dispersion, relaxed 32 placings of 4 pairs of endings, and has a work of separation of 1.94 J/m² for this one", "CuAu₃ ends, before relaxing and in one cell of its face, in Au₂, CuAu at 2.0 Å", "BaNbO₃ ends, before relaxing and in one cell of its face, in BaO, NbO₂ at 2.0 Å"], "other_endings": ["in the same DFT with CuAu₃ ending in CuAu, Au₂ at 2.0 Å, which ranks 0.13 J/m² behind: contact potential −2.73 eV and work of separation 1.77 J/m², with a bare work function of 4.98 eV for CuAu₃ and Ba–Au nearest across (its joined cell's furthest atom, of Ba, moved 0.30 Å)", "in the same DFT with CuAu₃ ending in CuAu, Au₂ at 2.0 Å and BaNbO₃ ending in NbO₂, BaO at 2.0 Å, which ranks 0.15 J/m² behind: contact potential −2.57 eV and work of separation 1.77 J/m², with a bare work function of 4.98 eV for CuAu₃, a bare work function of 2.41 eV for BaNbO₃ and O–Cu nearest across (its joined cell's furthest atom, of O, moved 0.43 Å)", "another pair of endings ties with the first, in this ranking or in the potential's alone, so its values could have come first"], "bonding": "shortest distance across 3.50 Å (Ba–Au, the film's atom first); contacts within 1.17 times their covalent radii and 0.7 Å of both atoms' shortest: Ba–Au 25.0 per nm² at 3.50 Å", "structure": {"cell_A": [[3.999, 0.0, 0.0], [0.0, 3.999, 0.0], [0.0, 0.0, 38.4]], "symbols": "Cu Au Au Au Cu Au Au Au Cu Au Au Au Nb O O Ba O Nb O O Ba O Nb O O Ba O", "substrate_atoms": 12, "positions_from_the_learned_potential_A": [[0.0, 0.0, 7.62], [2.0, 2.0, 7.39], [4.0, 2.0, 9.45], [2.0, 0.0, 9.45], [3.99, 0.0, 11.45], [2.0, 2.0, 11.47], [0.0, 2.0, 13.46], [2.0, 0.0, 13.46], [4.0, 0.0, 15.47], [2.0, 2.0, 15.45], [0.0, 2.0, 17.48], [2.0, 0.0, 17.48], [4.0, 0.01, 30.93], [4.0, 2.01, 31.01], [2.0, 0.01, 31.01], [2.0, 2.01, 28.98], [4.0, 0.01, 28.97], [4.0, 0.01, 26.88], [0.0, 2.01, 26.88], [2.0, 0.01, 26.88], [2.0, 2.01, 24.77], [4.0, 0.01, 24.83], [4.0, 0.01, 22.67], [0.0, 2.01, 22.78], [2.0, 0.01, 22.78], [2.0, 2.0, 20.3], [3.99, 0.01, 20.78]], "relaxed_positions_A": [[0.0, 0.0, 7.62], [2.0, 2.0, 7.39], [4.0, 2.0, 9.45], [2.0, 0.0, 9.45], [3.99, 0.0, 11.45], [2.0, 2.0, 11.47], [-0.0, 2.0, 13.46], [2.0, 0.0, 13.46], [4.0, 0.0, 15.45], [2.0, 2.0, 15.43], [-0.0, 2.0, 17.45], [2.0, 0.0, 17.45], [3.99, 0.01, 30.91], [4.0, 2.01, 30.98], [2.0, 0.01, 30.98], [1.99, 2.0, 28.96], [4.0, 0.01, 28.94], [4.0, 0.01, 26.85], [-0.0, 2.01, 26.86], [2.0, 0.01, 26.86], [2.0, 2.0, 24.75], [4.0, 0.01, 24.77], [4.0, 0.01, 22.65], [-0.0, 2.0, 22.74], [2.0, 0.01, 22.74], [2.0, 2.0, 20.32], [4.0, 0.01, 20.76]], "largest_force_eV_per_A": 0.012}, "run_times": ["structure search with the learned potential PET-MAD and D3 (27 atoms): 91 s on 16 vCPUs (AMD EPYC).", "r²SCAN+rVV10 relaxation of a slab in our DFT code, 4 runs (12 to 27 atoms): 23 to 169 s each on 16 vCPUs (AMD EPYC, Intel Xeon).", "r²SCAN+rVV10 single point of a slab in our DFT code, 4 runs (12 to 27 atoms): 9 to 47 s each on 16 vCPUs (AMD EPYC).", "r²SCAN+rVV10 relaxation of a slab in our DFT code, 3 runs (15 to 27 atoms): 68 to 250 s each on 16 vCPUs (AMD EPYC, Intel Xeon).", "r²SCAN+rVV10 single point of a slab in our DFT code, 3 runs (15 to 27 atoms): 22 to 88 s each on 16 vCPUs (AMD EPYC)."]}